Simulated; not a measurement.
{"material": "A free film of polar orthorhombic (Pca2₁) ZrO2 with (001) faces, 8 layers of cations thick, in a 1×2 cell, at its crystal's own lattice, with 1 × (O²⁻ added on the polarisation's positive face and O²⁻ taken off on its negative one) in the cell", "series": ["A free film of polar orthorhombic (Pca2₁) ZrO2 with (001) faces, in a 1×2 cell, at its crystal's own lattice, with 1 × (O²⁻ added on the polarisation's positive face and O²⁻ taken off on its negative one) in the cell. What changes is the thickness.", "A free film of a compound in the phase polar orthorhombic (Pca2₁) with (001) faces, 8 layers of cations thick, in a 1×2 cell, at its crystal's own lattice, with 1 × (O²⁻ added on the polarisation's positive face and O²⁻ taken off on its negative one) in the cell. What changes is the compound."], "method": "Plane-wave PAW DFT in VASP 6.6.1, with static nuclei and a 600 eV cutoff, on a neutral periodic film of Zr32O64 with 14 Å of vacuum and a dipole correction. It was cut from the crystal's r²SCAN+rVV10 structure (indexed on a cell of 5.273, 5.062 and 5.085 Å at 90.0°, 90.0° and 90.0°), with a face of 5.062 × 10.546 Å at 90.0°. Energies are on a 2×1 k-mesh that is shifted off Γ. Levels are on a 2×1 one with Γ, which can miss a band's edge, and so are HSE06's energies, as differences from r²SCAN+rVV10's. One-shot HSE06 is HSE06's energy and levels on r²SCAN+rVV10's orbitals, without self-consistency. There is no vibrational energy, substrate or electrode. The learned potential PET-MAD, with an electrostatic term of ours, relaxed 756 arrangements of a face on 1 cut of the crystal, with the inside held, and then 48 whole films. It also relaxed 16 starts made from the forms that like films take at another thickness or strain, in a smaller cell or in a like compound. This film comes from such a start. With steps from PET-MAD, r²SCAN+rVV10 relaxed 6 structures, and this is the lowest that keeps the phase. The others ended +0.03, +0.06, +0.09, +0.25 and +0.27 eV from it. No larger cell was searched, and no other phase unless this film or a like one fell into it. Its cations were cut only as they can be in the face's smallest cell. Every atom was free, with no symmetry. The other functionals' values are single points on that structure and on its crystal's. By our own marks, a film keeps its phase if at most a twentieth of its middle layers' bonds break, as few are new, and as vectors they lie within 0.35 Å of the crystal's on average. A bond that moves by over 1.2 Å counts as broken.", "known_errors": ["We have no measured energy for this sort of ending.", "The crystals' ionisation energies in HSE06, one-shot or self-consistent, against 9 from photoemission on oxides and GaN: 7% off on average (our mark is 10%), and 3 are too large in size; the changes between them are 71% off (mark 50%), and 24 of 27 go the right way. This missed our marks.", "A search with twice the effort, from another seed, found a lower form, by over 0.02 J/m², in 3 of 34 films with an ending or moved ions that keep their phase. The largest gain was 0.09 J/m², or 8% of their mean surface energy.", "The records give the forms so found, but a film with no such start may have missed as much.", "In PBEsol, Quantum ESPRESSO's energies for each area differ from VASP's by 1.1% on average, in 82 of our bare films.", "On average over the 319 of our bare ZrO2 films that had both, one-shot HSE06 differs from self-consistent HSE06 by 0.2% in the energy for each area, +0.05 eV (+0.6%) in the ionisation energy and +0.12 eV (+2.4%) in the gap."], "doubts": ["Some of these results are doubtful; see the notes after them."], "thickness_at_the_crystal's_density_nm": 2.03, "r²SCAN+rVV10_phase": "Of the 140 bonds that its middle has as cut, it has broken 0, and it has made 0 new. As vectors they lie 0.11 Å from the crystal's. The coordination there is 6.7. So it keeps its phase.", "energies": {"about": "The film's energy over that of its crystal, for the area of its two faces, so it's their mean.", "surface_energy_J_per_m2": {"r²SCAN+rVV10": 2.115, "r²SCAN": 1.854, "PBEsol": 1.75, "LDA": 2.048, "one-shot HSE06": 1.72, "spread_as_percent_of_the_main_value": 19}, "the_compound's_usual_phase": "monoclinic (P2₁/c)", "the_film's_energy_over_that_phase's_crystal_meV_per_cation": {"r²SCAN+rVV10": 475.2, "r²SCAN": 436.1, "PBEsol": 416.7, "LDA": 466.7, "one-shot HSE06": 420.6}, "its_own_crystal's_part_of_that_meV_per_cation": {"r²SCAN+rVV10": 34.8, "r²SCAN": 50.0, "PBEsol": 52.3, "LDA": 40.1, "one-shot HSE06": 62.4}, "energy_of_the_change_from_the_bare_film_eV": {"for": "each pair of charges", "r²SCAN+rVV10": 2.82, "r²SCAN": 3.156, "PBEsol": 2.881, "LDA": 2.679, "one-shot HSE06": 3.361, "methods_agree_on_the_sign": "yes"}}, "r²SCAN+rVV10_stress": {"about": "The film's stress beyond its crystal's, as the mean of its two faces. It's positive where a face would shrink, and x is along the cell's first axis.", "surface_stress_N_per_m": {"xx": 0.23, "yy": 1.75, "xy": 0.51}}, "r²SCAN+rVV10_polarisation": {"the_crystal's_bound_charge_by_formal_charges": "1.82 e on each face of the cell (55 μC/cm²), positive on the bottom", "opposite_charge_of_the_moved_ions_e": 2, "cations'_mean_shift_against_the_anions_along_x_y_and_the_normal_A": {"in_the_crystal": [0.0, 0.0, -0.289], "in_the_film's_middle": [0.005, -0.003, -0.318]}, "about_that_shift": "The film's is the crystal's, plus the mean change in each middle cation's offset from the centre of the 8 anions that are its nearest in the unstrained crystal.", "that_shift_in_the_middle_along_the_crystal's_as_percent_of_it": 110}, "levels_eV": {"the_top's_vacuum_over_the_bottom's": {"r²SCAN+rVV10": 0.43, "r²SCAN": 0.42, "PBEsol": 0.41, "LDA": 0.42}, "about_the_edges": "Against the vacuum beside each face. The film's own edges are its last filled and first empty levels, wherever in the film they lie. The crystal's edges are those of the bulk, placed by the mean potential at the middle layers' cations, so they leave out surface states and confinement.", "the_film's_own_edges": {"r²SCAN+rVV10": {"top": {"ionisation_energy": 7.81, "electron_affinity": 3.97}, "bottom": {"ionisation_energy": 7.39, "electron_affinity": 3.55}, "gap": 3.84}, "one-shot HSE06": {"top": {"ionisation_energy": 8.55, "electron_affinity": 3.53}, "bottom": {"ionisation_energy": 8.14, "electron_affinity": 3.11}, "gap": 5.03}}, "the_crystal's_edges": {"r²SCAN+rVV10": {"top": {"ionisation_energy": 7.83, "electron_affinity": 3.44}, "bottom": {"ionisation_energy": 7.41, "electron_affinity": 3.03}, "gap": 4.38}, "one-shot HSE06": {"top": {"ionisation_energy": 8.58, "electron_affinity": 2.97}, "bottom": {"ionisation_energy": 8.16, "electron_affinity": 2.55}, "gap": 5.61}}}, "r²SCAN+rVV10_structure": {"about": "Coordinations are Hoppe's effective ones, with their weighted bond lengths. An anion's charge is Bader's, with its hydrogens'. A face's anions are those down to 1.2 Å under its outer layer of cations.", "space_group_within_0.05_A": "P1", "its_cut_leaves_two_like_faces": false, "the_crystal": {"coordination": 6.8, "bond_A": 2.148, "bader_charge_e": 2.68, "anions": ["8 O on 3 cations at 2.12 Å, -1.33 e", "8 O on 4 cations at 2.19 Å, -1.35 e"]}, "layers_of_cations_from_the_top": {"coordination": [4.8, 6.2, 6.6, 6.7, 6.8, 6.9, 6.6, 4.8], "bond_A": [2.053, 2.141, 2.146, 2.148, 2.149, 2.156, 2.142, 2.046], "bader_charge_e": [2.58, 2.66, 2.68, 2.68, 2.68, 2.68, 2.67, 2.59]}, "spacings_between_them_A": [2.722, 2.556, 2.541, 2.538, 2.513, 2.511, 2.572], "their_changes_from_the_crystal's_percent": [7.1, 0.5, -0.1, -0.2, -1.1, -1.2, 1.2], "each_face's_anions_and_any_foreign_ones_inside": {"top": ["4 O on 2 cations at 1.98 Å, -1.23 e", "3 O on 3 cations at 2.16 Å, -1.36 e"], "bottom": ["5 O on 2 cations at 1.99 Å, -1.27 e", "2 O on 4 cations at 2.25 Å, -1.38 e"]}, "cell_A": [[5.062, 0.0, 0.0], [0.0, 10.546, 0.0], [0.0, 0.0, 34.4]], "fractional_positions": {"O": "0.6223 0.9232 0.7961; 0.0591 0.1545 0.7935; 0.5250 0.3695 0.7909; 0.7046 0.6537 0.7858; 0.1466 0.9076 0.7427; 0.0571 0.4217 0.7395; 0.5535 0.1256 0.7335; 0.4686 0.6200 0.7200; 0.6427 0.8667 0.7198; 0.0529 0.1465 0.7177; 0.5264 0.3642 0.7149; 0.9112 0.5689 0.6665; 0.0600 0.8193 0.6639; 0.0446 0.3238 0.6599; 0.9296 0.0594 0.6558; 0.4492 0.1327 0.6506; 0.5144 0.8830 0.6454; 0.4322 0.6292 0.6443; 0.5158 0.3836 0.6436; 0.8961 0.6843 0.5914; 0.0497 0.4323 0.5878; 0.9035 0.1847 0.5874; 0.0412 0.9293 0.5865; 0.4305 0.1150 0.5729; 0.5123 0.8646 0.5712; 0.4362 0.6149 0.5711; 0.5139 0.3647 0.5707; 0.8976 0.5621 0.5161; 0.8991 0.0625 0.5152; 0.0507 0.8114 0.5148; 0.0453 0.3152 0.5137; 0.4332 0.1310 0.4979; 0.5169 0.8808 0.4976; 0.4341 0.6313 0.4970; 0.5117 0.3807 0.4968; 0.8988 0.6820 0.4438; 0.8914 0.1891 0.4436; 0.0556 0.9363 0.4428; 0.0447 0.4322 0.4388; 0.5244 0.8672 0.4244; 0.4286 0.1170 0.4233; 0.4409 0.6137 0.4228; 0.5119 0.3675 0.4227; 0.0910 0.7954 0.3766; 0.8931 0.0642 0.3751; 0.9016 0.5593 0.3672; 0.0649 0.3079 0.3659; 0.5592 0.8738 0.3520; 0.4584 0.1330 0.3498; 0.4439 0.6290 0.3478; 0.5279 0.3821 0.3464; 0.1055 0.9466 0.3197; 0.9320 0.6920 0.2968; 0.0617 0.4380 0.2963; 0.9351 0.1765 0.2927; 0.5467 0.8801 0.2782; 0.4641 0.1206 0.2763; 0.4672 0.6280 0.2702; 0.5378 0.3765 0.2691; 0.0120 0.9143 0.2374; 0.0752 0.3224 0.2238; 0.9575 0.6017 0.2187; 0.5179 0.8291 0.2041; 0.5834 0.1216 0.2039", "Zr": "0.4653 0.7905 0.7654; 0.8577 0.0305 0.7631; 0.2840 0.2602 0.7590; 0.7001 0.4907 0.7572; 0.2387 0.9874 0.6862; 0.7414 0.2242 0.6833; 0.2612 0.4826 0.6820; 0.7065 0.7357 0.6767; 0.2460 0.2637 0.6089; 0.2411 0.7664 0.6078; 0.7090 0.5098 0.6072; 0.7105 0.0143 0.6071; 0.2434 0.4827 0.5339; 0.7069 0.7334 0.5339; 0.7106 0.2323 0.5339; 0.2409 0.9818 0.5338; 0.7085 0.5127 0.4608; 0.2442 0.2633 0.4602; 0.7073 0.0148 0.4599; 0.2456 0.7660 0.4596; 0.7236 0.7302 0.3888; 0.7202 0.2368 0.3885; 0.2448 0.9776 0.3855; 0.2464 0.4810 0.3854; 0.7349 0.0155 0.3174; 0.2734 0.7737 0.3148; 0.7089 0.5248 0.3121; 0.2754 0.2595 0.3120; 0.2051 0.4887 0.2445; 0.7463 0.2334 0.2421; 0.7800 0.7569 0.2399; 0.3783 0.9793 0.2307"}}, "notes_on_the_results": {"doubts": ["The bare film leaves this phase, so the energy of the change from it includes that, and is only rough. "]}, "run_times": ["a crystal's r²SCAN+rVV10 relaxation in VASP, with steps from PET-MAD, 2 runs (12 atoms): 274 to 1,361 s each on 16 vCPUs (AMD EPYC).", "a search of the faces with the learned potential PET-MAD, 5 runs (48 to 96 atoms): 210 to 741 s each on 16 vCPUs (AMD EPYC, Intel Xeon).", "a film's r²SCAN+rVV10 relaxation in VASP, with steps from PET-MAD, 7 runs (96 atoms): 650 to 2,381 s each on 32 vCPUs (AMD EPYC).", "relaxations with the learned potential PET-MAD, 6 runs (48 to 96 atoms): 37 to 62 s each on 8 vCPUs (AMD EPYC, Intel Xeon).", "a film's single points in VASP, in r²SCAN+rVV10, r²SCAN, PBEsol and the LDA, with Bader's charges by critic2 (96 atoms): 2,416 s on 32 vCPUs (AMD EPYC).", "a film's one-shot HSE06 single point in VASP, after one in r²SCAN+rVV10 (96 atoms): 1,358 s on 32 vCPUs (AMD EPYC).", "a crystal's single points in VASP, in r²SCAN+rVV10, r²SCAN, PBEsol and the LDA, with Bader's charges by critic2, 2 runs (12 to 24 atoms): 222 to 511 s each on 8 vCPUs (AMD EPYC).", "a crystal's one-shot HSE06 single point in VASP, after one in r²SCAN+rVV10 (24 atoms): 177 s on 16 vCPUs (AMD EPYC).", "a crystal's single points in VASP, in r²SCAN+rVV10, r²SCAN, PBEsol and the LDA, with Bader's charges by critic2, 2 runs (12 atoms): 179 to 240 s each on 16 vCPUs (AMD EPYC).", "a crystal's one-shot HSE06 single point in VASP, after one in r²SCAN+rVV10, 3 runs (12 atoms): 152 to 197 s each on 8 vCPUs (AMD EPYC).", "a film's r²SCAN+rVV10 relaxation in VASP, with steps from PET-MAD, 13 runs (48 atoms): 964 to 4,267 s each on 16 vCPUs (AMD EPYC, Intel Xeon).", "a film's single points in VASP, in r²SCAN+rVV10, r²SCAN, PBEsol and the LDA, with Bader's charges by critic2 (48 atoms): 1,200 s on 16 vCPUs (AMD EPYC).", "a film's one-shot HSE06 single point in VASP, after one in r²SCAN+rVV10 (48 atoms): 551 s on 16 vCPUs (Intel Xeon).", "a film's HSE06 single point in VASP, after one in r²SCAN+rVV10 (48 atoms): 4,694 s on 32 vCPUs (AMD EPYC).", "a crystal's HSE06 single point in VASP, after one in r²SCAN+rVV10 (12 atoms): 718 s on 16 vCPUs (AMD EPYC)."]}